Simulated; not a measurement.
{"formula": "KNiF3", "space_group": "Pm-3m", "property": "the elastic constants, and the bulk, shear and Young's moduli", "method": {"name": "small strains, starting from the crystal as relaxed in vdW-DF2", "program": "VASP 6.6.1", "run_in": "vdW-DF2", "as_run": ["VASP strained the relaxed crystal, in vdW-DF2."], "in_general": "The cell is strained slightly along each independent direction, its atoms are relaxed, and the elastic constants are read from the stresses, in the ground state's own method and magnetic order. The moduli are Hill's means for a dense polycrystal at 0 K. They say how a perfect crystal gives at first, and nothing of when it yields or breaks. Our DFT code, VASP or ABINIT gives the forces and stresses, and our own scripts fit the constants to them. Outside our DFT code they also relax the atoms, and they correct VASP's stress for its cutoff."}, "notes": ["VASP strained the relaxed crystal, in vdW-DF2."], "caution": "Some of these results are doubtful; see the notes after them.", "values": {"bulk_modulus_in_GPa": null, "shear_modulus_in_GPa": null, "Young's_modulus_in_GPa": null}, "structure": {"cell": {"a": 4.105}, "sites": [["K", "1a", 0, 0, 0], ["Ni", "1b", 0.5, 0.5, 0.5], ["F", "3c", 0, 0.5, 0.5]], "relaxed_in": "vdW-DF2", "starting_structure": "a measured one from the Crystallography Open Database"}, "notes_on_the_results": {"notes": ["Stiffness: no reliable result. A strained cell lies 0.2 meV per atom lower than it would if its stress were linear in the strain, so the stresses give no reliable elastic constants. That can happen where a strain lets an open shell's orbitals or spins settle into another state, or where the crystal is near an instability.", "A linear fit to the stresses all the same gives, in GPa, C₁₁ = 136, C₁₂ = 42.5, C₄₄ = 32.4 (atoms relaxed under strains of about 1%). Hill's mean of those gives a bulk modulus of 73.8 GPa and a shear modulus of 37.6 GPa. These numbers may be far off, and don't count as results."]}, "run_times": {"this_calculation": ["The learned potential PET-OMat, finite-difference Hessian to precondition DFT's relaxation, 3 runs (10 atoms): 1 s each on 4 vCPUs (AMD EPYC), summing to 3 s.", "VASP, vdW-DF2 relaxation in a fixed cell for the elastic constants, 3 runs (10 atoms, 5×5×5 k-mesh, spin-polarised, 1 step): 70 s to 2.4 min each on 16 vCPUs, summing to 5.9 min.", "Together these used 95 vCPU-minutes."]}}